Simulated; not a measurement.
{"film": "amorphous In–Zn oxide (In:Zn = 1:2)", "defect": "one added H", "series": "Added H atoms in amorphous In–Zn oxide (In:Zn = 1:2), from site to site", "method": "Plane-wave PAW DFT in our DFT code, at the one k-point (¼, ¼, ¼) and at the film's own fixed lattice. r²SCAN found the structures, with the middle of a smooth cutoff at 330 eV in the searches and then at 540 eV. HSE06, DD-PBE0 and HISS are single points at those structures, at 510 eV. DD-PBE0 has 1/ε∞ = 0.249 of exact exchange, by the film's calculated ε∞, and HISS is a double range-separated hybrid. An even number of electrons was relaxed without spin, and then tested for a lower magnetic state in r²SCAN, but in the hybrids only at saddles with a narrow gap. \"HSE06, relaxed\" is no single point, but has each structure converged again in HSE06. At each charge DFT relaxed starting structures about the site, and for a full shell that stayed there a learned potential proposed more. The lowest form at the site was taken, which needn't be the lowest in the cell. Where hops were searched, it then settled, step by step, into any lower minimum that it reaches with its electrons kept, either over less than 0.2 eV or, if that minimum is no hop away, by a way no higher than its lowest hop. Values are for the settled form unless they say otherwise. H was searched throughout one sphere, of radius 3.5 Å about an O, so its forms lie at different places. At +1 it's a hydroxyl. At −1 it was searched as H⁻ on metal, and separately as a hydroxyl beside two electrons that metals trap within 4.2 Å of the H, and a level takes the lower of those in each method unless it says otherwise. That second search mostly began by drawing two metals together as the O between them made way. It had no learned potential, hops or settling, so how fast its form arises is unknown, and charge 0 wasn't started from it. A formation energy has the Fermi level at the conduction edge, counts O from ½O₂ and H from ½H₂ at rest, and has Kumagai and Oba's correction for a charge's images. A level (q/q′) is the Fermi level at which those charges tie. Levels are counted from the same method's conduction edge in the perfect cell, with its atoms at rest, so a negative one is in the gap and a positive one in the band. That edge is at Γ, from a 2×2×2 mesh. Electrons that spread over more than a quarter of the atoms are the band's, and give no value. Atoms' shares and charges, lengths and harmonic wavenumbers are r²SCAN's. A free energy adds the ideal gas and three modes for each atom that comes or goes, and no other change in the film's vibrations or edges. To see whether the glass itself had relaxed, each full shell's form was undone, with any missing O put back in the best of up to 25 holes. A form one hop away wasn't, and may include such a gain. It's the end of one of the lowest few hops, and others may end lower. In, Ga and Zn count as bonded to O within 2.65, 2.35 and 2.5 Å, and to H within 2.45, 2.2 and 2.25. A bond to O is broken or made if it passes that by 0.15 Å on both sides. Coordinates are in Å from the O, the vacant site, the H or the middle of two H.", "film's_making": "The film is modelled by 7 cubic, periodic and stoichiometric cells of 156 atoms, with no surface and no hydrogen of their own. A learned potential cooled each from a melt, at 10 K/ps from 1,900 to 700 K, at no pressure. 1 more of this film's cells was dropped for beginning to crystallise. r²SCAN relaxed the cells to zero pressure, though a cube keeps a shear stress of about 1 GPa, and aged them: it put a vacancy (neutral, and +2) or a proton at each O, or a hydride beside each metal atom, relaxed, undid that and relaxed again, and kept any form that was over 0.04 eV lower with no O–O or metal–metal bond. A wider search can still find lower ones. A sputtered or ALD film isn't made so, and its structure may differ.", "known_errors": "At 34 sites r²SCAN's search was repeated with twice the effort and another seed. Of their 60 forms, 49 kept their energy within 0.05 eV. Seven came out lower, by up to 0.4 eV (about 30% of r²SCAN's gap), and four higher, by up to 0.75. Forms in five compositions were relaxed again in cells eight times as large, in r²SCAN at the lower cutoff and with no new search. Some bare vacancies then gave their electrons to the band, and fell by 0.4 to 1.5 eV (30% of r²SCAN's gap or more), so the small cell can hold forms that a film wouldn't. They were all three neutral ones whose filled level lay within 0.3 eV of the conduction edge, three of 13 from there to 0.7, and seven of nine at +1 within 0.6, but none of 13 deeper forms. With electrons kept at the defect, 39 levels moved by 0.05 eV (root mean square; 4% of that gap), and 81 formation energies by 0.06, but 20 others, in which more than five atoms move over 0.5 Å, by 0.18 (15%). At the same structures, 16 r²SCAN levels differed in VASP by 0.04 eV, and 40 formation energies by 0.07 (root mean squares; 3 and 5% of the gap). From each method's conduction edge, 29 levels lay on average 0.57 eV higher in r²SCAN than in the RPA with G₀W₀'s edge, and 0.40 higher in HSE06 (19 and 14% of G₀W₀'s gap). DD-PBE0's and HISS's differed from the RPA's by 2 and 5% of it (root mean squares), though their gaps are 17% wider. Those tests were made before the hydroxyl was searched at −1. With about twice the starts its energy stayed within 0.05 eV at 17 of 24 sites, fell at six, by up to 0.3 eV (about 25% of r²SCAN's gap), and rose at one, by 0.4. A site then also starts from the whole cell's other minima, which lowered about one in eight, by a median of 0.3 eV and up to 1.2. Others may be missed by as much. In cells eight times as large, 20 forms with two electrons trapped beside one H were relaxed again too. Five of the nine whose filled level lay over r²SCAN's conduction edge or within 0.3 eV of it gave them to the band, but none of 11 deeper ones. With their electrons kept, their levels moved by 0.05 eV (root mean square; 3% of r²SCAN's gap). With the hydroxyl, 13 r²SCAN levels differed in VASP by 0.02 eV (2% of the gap), and 11 lay on average 0.57 eV over the RPA's, HSE06's 0.36 over, DD-PBE0's 0.04 under and HISS's 0.06 over (19, 12, 1 and 2% of G₀W₀'s gap). The correction for images puts its whole charge at the H, which by a model of two point charges lowers its level by about 0.02 eV.", "lab_check": "We found no measured thermodynamic level or formation energy of this defect in an amorphous film, so those and their trends with composition are unchecked. r²SCAN and HSE06 make H a shallow donor in crystalline ZnO, In₂O₃ and β-Ga₂O₃, as H or muonium is observed to be, while DD-PBE0 and HISS put its (+1/−1) level 0.3 eV under β-Ga₂O₃'s conduction edge. In dense amorphous InGaZnO₄ each method makes the lowest H⁺ stabler than the lowest H⁻ up to the conduction edge, in all eight cells, and in HSE06 no neutral atom was stable at any of 58 sites, as measured carriers and muons imply. A hydroxyl beside two trapped electrons, which was searched after that check, is stabler than the cell's lowest H⁺ at the edge in one of them in DD-PBE0 and HISS, and in none in r²SCAN or HSE06. With no bar set, H⁻'s filled level there (at the 50 or so sites where it stood out from the valence band) was on average 27% shallower in HSE06 than a measured state that grows with H but may be OH's, and 3 to 6% deeper in HISS and DD-PBE0. Five of hydrogen's harmonic wavenumbers in crystalline ZnO and In₂O₃ were 5.3% from measured ones in r²SCAN (root mean square, with the stretches' anharmonicity taken out), which just misses our bar of 5%. HSE06's gap of amorphous InGaZnO₄ is 21% under measured ones, and DD-PBE0's and HISS's are 8 to 9% over.", "cell": {"atoms": "In24 Zn48 O84", "side_Å": 12.53, "film's_density_g/cm³": 6.17}, "site": "cell 2, site 96, an O that was chosen at random, apart from its cell's others", "cell's_gap_eV": {"r²SCAN": 0.82, "HSE06": 1.93, "DD-PBE0": 2.61, "HISS": 2.83, "HSE06, relaxed": 2.02}, "calculated_static_permittivity_in_the_correction": 14.1, "charges": [{"charge": "+1", "starting_structures": "53, of which 11 went to another place or bonding", "hydrogen_is": "a hydroxyl", "hydrogen": [{"nearest_O_Å": 1.014, "next_O_Å": 1.56, "between_those_O_Å": 2.56, "nearest_O's_metals": "Zn at 1.99 Å (4 O), Zn at 2.05 Å (5 O), In at 2.12 Å (5 O)", "Bader_charge_e": 0.64}], "from_the_chosen_site_Å": 1.46, "film's_change": {"furthest_move": "O by 1.44 Å", "move_over_0.5_Å": "8 O, 4 Zn and 2 In", "bonds_broken": "5 In–O and 2 Zn–O", "bonds_made": "3 In–O and 3 Zn–O"}, "atoms_within_3.5_Å_xyz": "H 0.00 0.00 0.00; O -0.99 -0.17 -0.13; O 1.47 0.18 0.49; Zn -1.19 -1.27 1.58; Zn -2.04 1.35 0.62; O -0.47 2.54 0.73; In -1.62 -0.33 -2.15; Zn 2.51 0.90 -1.04; O -0.32 -2.81 0.47; In 1.47 2.02 1.56; O -1.28 1.69 -2.41; In 2.85 -1.33 0.85; O -0.27 -1.05 3.24; O -2.52 0.66 2.28; In -0.32 3.25 -1.22", "H's_wavenumbers_cm⁻¹": [2765, 1179, 1045], "formation_energy_eV": {"r²SCAN": -1.36, "HSE06": -1.3, "DD-PBE0": -1.0, "HISS": -1.08, "HSE06, relaxed": -1.26}, "of_which_the_images'_correction_in_r²SCAN_eV": 0.05}, {"charge": "0", "searched_without": "any start from the hydroxyl beside trapped electrons, which with one electron may be a form too, and the lowest", "starting_structures": "2, of which 1 gave electrons to the conduction band", "hydrogen_is": "H on metal", "hydrogen": [{"nearest_O_Å": 2.346, "its_metals": "Zn at 1.76 Å (4 O), Zn at 1.78 Å (3 O)", "Bader_charge_e": -0.21}], "from_the_chosen_site_Å": 2.71, "film's_change": {"furthest_move": "Zn by 0.30 Å"}, "formation_energy_eV": {"r²SCAN": 1.79, "HSE06": 2.2, "DD-PBE0": 2.2, "HISS": 2.33}}, {"charge": "−1", "searched_as": "H⁻ on metal", "starting_structures": "45, of which 1 went to another place or bonding and 11 gave electrons to the conduction band", "hydrogen_is": "H on metal", "hydrogen": [{"nearest_O_Å": 2.53, "its_metals": "Zn at 1.69 Å (4 O), Zn at 1.82 Å (3 O), In at 2.13 Å (4 O)", "Bader_charge_e": -0.45}], "from_the_chosen_site_Å": 3.04, "film's_change": {"furthest_move": "O by 0.43 Å"}, "atoms_within_3.5_Å_xyz": "H 0.00 0.00 0.00; Zn -0.20 1.66 -0.24; Zn -0.52 -1.72 -0.29; In 1.19 0.13 1.77; O 1.36 -2.12 -0.22; O -0.49 1.26 2.19; O 0.63 1.52 -2.00; O -1.63 -1.54 1.32; O 2.66 0.96 0.58; O -2.18 2.11 -0.15; Zn -2.08 0.12 2.34; O -2.02 -0.09 -2.72; O -1.16 -2.63 -1.91; O 1.20 -1.73 2.74", "H's_wavenumbers_cm⁻¹": [1470, 824, 704], "highest_filled_Kohn–Sham_level_with_over_8%_on_H,_where_near_or_over_the_valence_edge_eV": {"r²SCAN": -0.75, "HSE06": -1.7, "DD-PBE0": -2.37, "HISS": -2.5, "HSE06, relaxed": -1.77}, "formation_energy_eV": {"r²SCAN": 1.1, "HSE06": 0.91, "DD-PBE0": 0.61, "HISS": 0.44, "HSE06, relaxed": 0.88}, "of_which_the_images'_correction_in_r²SCAN_eV": 0.12, "to_add_for_a_free_energy_eV": {"for its H, against 0.05 bar of H₂": {"100 °C": 0.3, "250 °C": 0.42}}}, {"charge": "−1", "searched_as": "a hydroxyl beside two trapped electrons", "starting_structures": "104, of which 53 gave electrons to the conduction band, 9 trapped their charge elsewhere in the film and 5 went to another place or bonding", "hydrogen_is": "a hydroxyl", "hydrogen": [{"nearest_O_Å": 1.007, "next_O_Å": 1.55, "between_those_O_Å": 2.54, "nearest_O's_metals": "Zn at 1.90 Å (4 O), Zn at 2.05 Å (4 O)", "Bader_charge_e": 0.61}], "trapped_electrons": {"of_the_highest_filled_level": "In with 3 O has 20% (and gains 0.69 e), Zn with 3 O has 16% (and gains 0.37 e)", "closest_of_those_metals": "In–Zn at 2.58 Å, against 3.05 in the perfect film"}, "from_the_chosen_site_Å": 2.88, "film's_change": {"furthest_move": "O by 1.59 Å", "move_over_0.5_Å": "2 O and 2 Zn", "bonds_broken": "1 In–O and 3 Zn–O", "bonds_made": "3 Zn–O"}, "atoms_within_3.5_Å_xyz": "H 0.00 0.00 0.00; O 0.66 -0.07 0.76; O -1.17 -0.21 -1.00; Zn 0.21 1.47 1.78; Zn 0.12 -1.95 1.38; Zn -0.19 -1.72 -1.77; In -2.67 0.65 0.12; O -1.76 1.74 1.63; Zn 1.01 2.55 -1.31; O -0.54 -2.99 -0.20; In 2.91 0.93 -0.66; In -1.79 0.84 -2.77; O 0.00 1.91 -2.84; O 1.62 -2.55 -1.72; O 1.99 -2.35 1.63", "H's_wavenumbers_cm⁻¹": [2845, 1230, 994], "trapped_electrons'_Kohn–Sham_level_eV": {"r²SCAN": -0.44, "HSE06": -1.1, "DD-PBE0": -1.75, "HISS": -1.65, "HSE06, relaxed": -1.15}, "formation_energy_eV": {"r²SCAN": 0.38, "HSE06": 0.15, "DD-PBE0": -0.16, "HISS": -0.07, "HSE06, relaxed": 0.12}, "of_which_the_images'_correction_in_r²SCAN_eV": 0.1, "relaxed_at_+1,_in_r²SCAN_at_the_lower_cutoff": {"over_the_form_given_at_+1_eV": 0.09, "film's_furthest_atom_from_its_first_place_Å": 0.61}}], "level_(+1/−1)_from_the_conduction_edge_eV": {"r²SCAN": 0.87, "HSE06": 0.72, "DD-PBE0": 0.42, "HISS": 0.5, "HSE06, relaxed": 0.69}, "that_level_with_each_form_at_−1_eV": {"searched as H⁻ on metal": {"r²SCAN": 1.23, "HSE06": 1.1, "DD-PBE0": 0.8, "HISS": 0.76, "HSE06, relaxed": 1.07}, "searched as a hydroxyl beside two trapped electrons": {"r²SCAN": 0.87, "HSE06": 0.72, "DD-PBE0": 0.42, "HISS": 0.5, "HSE06, relaxed": 0.69}}, "stable_charge_at_the_conduction_edge,_before_any_hop": {"r²SCAN": "+1", "HSE06": "+1", "DD-PBE0": "+1", "HISS": "+1", "HSE06, relaxed": "+1"}, "those_methods_agree_on_it": true, "notes": ["At charge +1, the film doesn't go back once the defect is undone, but in r²SCAN stays 0.34 eV over where it began.", "At charge 0, in relaxed HSE06, the electrons lie in the conduction band, so there is no value.", "At charge 0, the program warns of gap_may_close in relaxed HSE06.", "At charge 0, relaxing in HSE06 led to another structure, with a move of 1.9 Å, so that has no value."], "note_on_the_runs": "A run of rough relaxations has up to four, with the time of all and the steps of the longest.", "run_times": ["rough r²SCAN relaxations of a search, in our DFT code, 60 runs (156 to 157 atoms): 63 to 1,589 s each on 4 vCPUs (AMD EPYC, Intel Xeon).", "relaxations with a learned potential, and not DFT, 2 runs (157 atoms): 6 to 8 s each on one shared H100.", "r²SCAN relaxation and single point, in our DFT code, 6 runs (156 to 157 atoms): 129 to 617 s each on 8 vCPUs (AMD EPYC, Intel Xeon).", "single points in HSE06, DD-PBE0, HISS, with the search for lower states, in our DFT code, 5 runs (156 to 157 atoms): 38 to 76 s each on one H100.", "HSE06 relaxation and single point, in our DFT code, 5 runs (156 to 157 atoms): 21 to 57 s each on one H100.", "r²SCAN force constants by finite differences, in our DFT code, 3 runs (157 atoms): 260 to 459 s each on 8 vCPUs (AMD EPYC, Intel Xeon).", "the molecule H₂ in each method, in our DFT code (2 atoms): 80 s on one H200.", "rough r²SCAN relaxations of a search, in our DFT code (156 atoms): 37 s on 8 vCPUs (AMD EPYC).", "single points in r²SCAN, HSE06, DD-PBE0, HISS, with the search for lower states, in our DFT code (156 atoms): 104 s on one H100.", "single points in HSE06, with the search for lower states, in our DFT code (156 atoms): 34 s on one H100."]}